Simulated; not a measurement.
{"formula": "MgHgSe2", "space_group": "Cm", "property": "band gap", "method": {"name": "HSE06, without phonons or spin–orbit coupling, but for the values that name the coupling", "program": "dft", "known_error": "In our tests on 150 semiconductors to which it gave 1 to 4 eV, HSE06 missed the measured gap by 0.3 eV on average, and was up to about 1 eV too narrow in ionic ones."}, "notes": ["HSE06's band edges were sought on its k-mesh, at points where the ground state's bands lie at or near their edges, and where its own levels pointed to a narrower gap. So a place that symmetry doesn't fix is usually taken from those bands, and is only rough.", "The change that spin–orbit coupling makes to the gap is from HSE06 made self-consistent with it.", "In our tests on 16 gaps under 4 eV, HSE06 with the coupling was 0.2 eV narrower than measured on average, and it can be 1 eV narrower in an ionic crystal.", "Coordinates of k are in the reciprocal axes of the conventional cell."], "caution": "The crystal's structure or ground state is in some doubt; see the notes after the results.", "values": {"band_gap_eV": 1.54, "gap_type": "indirect", "valence_top_at": "near k = (0.22, 0.08, −0.08)", "conduction_bottom_at": "Γ", "least_direct_gap_eV": 1.58, "least_direct_gap_at": "Γ", "band_gap_with_spin_orbit_eV": 1.48, "gap_type_with_spin_orbit": "indirect, but nearly direct", "least_direct_gap_with_spin_orbit_eV": 1.5}, "structure": {"cell": {"a": 7.422, "b": 3.966, "c": 7.361, "beta": 113.04}, "sites": [["Mg", "2a", 0, 0, 0], ["Hg", "2a", -0.0147, 0, 0.4928], ["Se", "2a", 0.2511, 0, 0.8348], ["Se", "2a", 0.625, 0, 0.2738]], "relaxed_in": "r²SCAN+rVV10", "starting_structure": "a calculated one from the Alexandria database"}, "ground_state": {"method": "r²SCAN+rVV10", "program": "dft", "energy_above_hull_meV_per_atom": 58, "band_gap_eV": 1.14, "band_gap_with_spin_orbit_eV": 1.1, "magnetic_order": "none"}, "notes_on_the_results": {"notes": ["At their nearest, the two edges' k-points lie 0.23 Å⁻¹ apart.", "The remaining notes are on the crystal's structure and ground state.", "Another structure of this formula, one from Alexandria in space group Pmn2_1, lies 24 meV per atom below the crystal."]}, "run_times": {"this_property": ["HSE06 single point with band energies, 2 runs (4 atoms): 7 s (50 k-points, bands at 1 k-point) and 16 s (192 k-points, bands at 4 k-points) on 16 vCPUs (AMD EPYC).", "HSE06+SOC single point with band energies (4 atoms, 50 k-points, bands at 1 k-point): 30 s on 16 vCPUs (AMD EPYC).", "Together these used 14 vCPU-minutes."]}}